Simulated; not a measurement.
{"material": "amorphous Hf₆₂Sc₃₈ oxide", "nominal_atomic_percent": {"Hf": 22.06, "O": 64.41, "Sc": 13.52}, "how_its_cells_were_made": "The learned potential PET-MAD-S 1.6 cooled 6 melts of about 103 atoms (starting temperature 4300 to 4500 K) at 96 to 290 K/ps, with its pressure corrected to DFT's, to 45% of their starting temperature, and then to 300 K in a few ps. VASP, in r²SCAN+rVV10 without spin, then relaxed each glass's atoms and volume at 0 K. Springs kept the hot anions from pairing. So fast a quench leaves more disorder than a real glass has, and the composition may really crystallise or unmix.", "cell": "Number 4 of 6. One cell's values scatter about the glass's.", "atoms_in_the_cell": {"Hf": 22, "O": 65, "Sc": 14}, "structure": {"method": "A learned potential's quench, last relaxed in r²SCAN+rVV10 by our DFT code.", "cubic_cell_side_angstrom": 10.774, "positions_angstrom": {"Hf": [[0.86, 1.28, 10.68], [9.04, 1.27, 5.05], [2.02, 4.59, 9.02], [2.51, 8.76, 3.96], [7.05, 10.15, 10.48], [2.73, 6.33, 1.14], [6.64, 5.41, 9.09], [8.13, 4.31, 2.37], [10.21, 8.51, 5.92], [9.4, 1.79, 8.44], [4.96, 2.38, 9.22], [10.06, 4.09, 10.65], [1.23, 9.06, 0.73], [10.58, 6.86, 3.12], [6.22, 7.45, 1.42], [4.63, 5.46, 3.78], [1.72, 7.86, 8.45], [1.18, 3.85, 2.6], [6.27, 1.84, 3.24], [9.02, 9.87, 2.44], [9.66, 5.51, 7.55], [1.78, 2.98, 5.98]], "O": [[1.58, 2.06, 1.64], [3.44, 6.96, 5.03], [5.59, 0.73, 10.31], [9.99, 3.57, 1.97], [0.93, 7.59, 4.73], [5.93, 3.86, 7.79], [0.04, 10.62, 1.22], [5.18, 0.28, 2.65], [8.38, 6.36, 8.87], [7.57, 0.19, 4.04], [5.58, 1.89, 5.18], [8.27, 0.27, 9.08], [7.99, 1.75, 6.84], [0.71, 5.16, 4.11], [4.07, 9.59, 4.85], [5.47, 6.55, 7.78], [10.07, 8.13, 1.52], [8.83, 5.87, 3.54], [8.75, 7.27, 6.39], [7.96, 2.91, 4.16], [7.93, 0.18, 1.27], [5.23, 9.09, 0.48], [3.13, 4.42, 5.43], [2.55, 10.04, 2.33], [5.71, 6.54, 10.43], [9.13, 3.81, 8.75], [6.07, 9.77, 6.05], [6.86, 2.95, 1.66], [6.31, 9.21, 8.71], [0.75, 5.55, 1.35], [0.18, 5.64, 9.46], [1.33, 10.17, 4.75], [1.67, 7.71, 2.3], [5.4, 1.05, 7.75], [1.13, 3.27, 10.2], [5.81, 4.98, 5.36], [8.33, 4.73, 6.29], [2.63, 1.27, 6.49], [6.0, 7.49, 4.7], [9.71, 2.07, 10.47], [7.24, 8.65, 2.63], [4.96, 3.44, 3.19], [3.3, 5.05, 10.49], [3.36, 3.39, 8.1], [0.46, 0.99, 8.62], [0.81, 4.36, 7.11], [2.73, 6.1, 7.77], [10.03, 0.59, 3.49], [8.59, 5.36, 0.61], [6.32, 5.58, 2.44], [7.77, 8.24, 0.15], [3.54, 8.65, 7.87], [5.97, 3.83, 10.21], [9.47, 10.38, 6.29], [0.35, 6.89, 7.09], [0.94, 9.2, 7.25], [9.57, 8.5, 4.0], [2.69, 7.78, 10.41], [0.23, 8.41, 9.83], [10.64, 2.0, 6.19], [4.3, 7.1, 2.29], [2.29, 10.58, 10.55], [3.9, 2.29, 0.24], [1.48, 2.48, 4.1], [3.09, 4.77, 2.42]], "Sc": [[4.48, 0.54, 6.08], [4.81, 8.13, 9.39], [1.72, 5.99, 5.75], [9.41, 7.24, 10.49], [0.9, 0.26, 6.73], [6.08, 9.55, 3.98], [4.84, 8.1, 6.27], [4.11, 0.2, 0.89], [1.2, 0.69, 3.09], [4.4, 4.95, 6.97], [4.84, 3.78, 1.16], [7.59, 6.31, 5.11], [6.87, 3.3, 6.06], [7.07, 10.63, 7.47]]}}, "density": {"method": "The volume that VASP's r²SCAN+rVV10 gave after the learned potential's quench.", "known_error": "It was 4% from the measured density (root mean square) in 45 oxide glasses and dense films.", "g_per_cm3": 7.43}, "thermal_conductivity": {"method": "Calculated by the harmonic theory of Allen and Feldman, in r²SCAN+rVV10 without spin, by our plane-wave PAW DFT code. That relaxed the cell's atoms again at its volume, to 0.003 eV/Å, and found its force constants by perturbation theory, at 500 eV and Γ. They were interpolated to 4×4×4 wavevectors, with the long-ranged forces of the Born charges. A mode's diffusivity sums its couplings to the others by the heat flux, and we gave that sum's delta function a Gaussian's standard deviation of 1.2 meV, which is four spacings of the lower half of the modes. The modes have Bose–Einstein statistics, and the structure is frozen at every temperature. Anharmonicity, the long free paths of sound waves, any electrons' heat and a film's interfaces are left out.", "known_error": "It usually reads low, and it failed its check on films. For about 55 bulk oxide glasses at room temperature, it gave a median 0.8 of the measured value, and 0.65 to 1.1 for eight in ten. About a quarter of those were measured as diffusivities, which we multiplied by our own heat capacities. For 19 oxide and nitride films the median was 0.8 too, but that range was 0.5 to 1.6, and it predicted the changes between one laboratory's films no better than assuming none. In–Zn and In–Ga–Zn oxides read 0.45 to 0.75, and no oxide of Hf or Zr could be checked. Other temperatures are nearly unchecked, and the cold values can be much lower still, as Si₃N₄'s was at 100 K.", "cautions": ["Some of these results are doubtful; see the notes after them."], "at_300_k_w_per_m_k": 0.863, "along_x_y_and_z_at_300_k_w_per_m_k": [0.801, 0.908, 0.881], "by_temperature_w_per_m_k": {"100 K": 0.407, "150 K": 0.58, "200 K": 0.709, "250 K": 0.8, "300 K": 0.863, "400 K": 0.941, "500 K": 0.984, "600 K": 1.01}, "notes_on_the_results": {"cautions": ["In this cell, the Bragg reflections are near or over our limit for a glass, so there may be some crystalline order."]}}, "dielectric_response": {"method": "Perturbation theory in r²SCAN+rVV10 by our DFT code, on a shifted 2×2×2 mesh, with the ions' part from the harmonic modes at Γ. One soft mode can dominate that part in a cell.", "known_error": "These weren't themselves checked against measurements. In 356 oxide cells both constants were a median 2% above those of a method in VASP, whose static constant erred by about 25% against measured oxides. That one was 1.6 to 1.8 times too high for five of nine films with much La or Zr, and only 0.4 to 0.6 of the four highest measured constants, those of Nb₂O₅, SrTa₂O₆, LaLuO₃ and a bismuth borate.", "electronic_dielectric_constant": 4.31, "static_dielectric_constant": 21.4, "mean_born_charges_e": {"Hf": 4.94, "O": -2.49, "Sc": 3.8}}, "notes_on_the_results": {"remarks": ["1 of the 6 melts showed Bragg peaks at first, and ended amorphous only when cooled again, faster."]}, "run_times": ["r²SCAN+rVV10 relaxation, perturbation theory with a field and Allen–Feldman sums in our DFT code (101 atoms): 845 s on 16 vCPUs (AMD EPYC)."]}